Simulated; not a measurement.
{"formula": "TaCo2", "space_group": "P6_3/mmc", "property": "magnetic ground state among collinear orders", "method": {"name": "r²SCAN", "program": "dft", "known_error": "On metals of V to Ni other than oxides and halides in our tests, it told rightly whether a magnet has a net moment or is an antiferromagnet in 82 of 96, made strong magnets' net moments 14% too large on average, and gave moments to 13 of 22 that have no magnetic order."}, "notes": ["The moments are spins alone, and a site's is that within a sphere whose radius is about 0.4 of its atom's shortest bond.", "A label such as Co1 counts that element's sites, in the structure's order.", "The values with spin–orbit coupling rest on a further run, with no atom moved and the spins started along c. All the others leave it out.", "The polarisation is averaged over about 0.1 eV.", "Moments that are too large can reverse the polarisation's sign, as they do in iron.", "r²SCAN puts the magnetic metals Cr, Fe and Co too low in energy beside many of their compounds, so one that has been made can seem unstable, most of all where that element is among its competing phases.", "In our tests r²SCAN made most magnetic metals' net moments too large, a few by over half. A weak moment can be several times too large, and even a large one may not be real."], "caution": "Some of these results are doubtful; see the notes after them.", "values": {"magnetic_order": "ferromagnetic", "kind_of_order_is_decided_in_this_method": false, "net_moment_μB_per_formula_unit": 3.17, "magnetisation_T": 0.96, "site_moments_μB": {"Ta": 0.1, "Co1": 1.7, "Co2": 1.61}, "spin_polarisation_at_fermi_level_percent": 10, "with_spin_orbit": {"sizes_of_spin_moments_μB": {"Co": 1.63}, "net_spin_moment_μB_per_formula_unit": 3.17}, "without_it_on_the_same_k_points": {"sizes_of_spin_moments_μB": {"Co": 1.64}, "net_spin_moment_μB_per_formula_unit": 3.19}, "list_of_orders": [{"order": "parallel spins", "energy_meV_per_magnetic_atom": 0}, {"order": "spins opposed in 2/3 of the Co2–Co2 pairs at 2.34 Å and 1/3 of the Co1–Co2 pairs at 2.40 Å", "energy_meV_per_magnetic_atom": 28}, {"order": "spins opposed in none of the Co2–Co2 pairs at 2.34 Å and 1/3 of the Co1–Co2 pairs at 2.40 Å", "energy_meV_per_magnetic_atom": 34}]}, "structure": {"cell": {"a": 4.784, "c": 7.765}, "sites": [["Ta", "4f", "1/3", "2/3", 0.0585], ["Co", "2a", 0, 0, 0], ["Co", "6h", 0.8298, 0.6596, 0.25]], "relaxed_in": "r²SCAN", "starting_structure": "a calculated one from the Materials Project"}, "ground_state": {"method": "r²SCAN", "program": "dft", "energy_above_hull_meV_per_atom": 38}, "notes_on_the_results": {"notes": ["By their coarse meshes of k-points, the list's energies can be several meV off.", "Another structure of this formula, one built by analogy in space group I4/mmm, lies 16 meV per atom below the crystal.", "The magnetic order is undecided, since the lowest states are too close to rank with confidence. One of them has a net moment of 1.9 μB per formula unit, and the values are for another.", "This is the lowest state found from 11 collinear starts. The list's distances and energies, per Co, are from rougher runs with fewer k-points, on the structure relaxed from parallel spins. With the two compared states relaxed and with the full k-points, the best other state lies 2.1 meV per Co higher. The list leaves out further states, from +46 up."]}}